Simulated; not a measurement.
{"formula": "La3Ir", "space_group": "Pnma", "property": "relaxed structure and formation energy", "method": {"name": "r²SCAN", "program": "our DFT code", "known_error": "On alloys and other crystals with few anions or none in our tests, it missed measured formation enthalpies by 0.05 eV per atom and volumes by 1.5% on average. Its competing phases and elements may have used one too. Put on one zero, their energies agreed within 0.13 meV per atom in nine of ten, but about one magnetic run in fifty ended in another state."}, "notes": ["A learned potential took the relaxation's first steps, and DFT finished it. No distortion of lower symmetry was looked for, except any that an order of spins or orbitals brings, so the crystal may be unstable against one.", "The values with spin–orbit coupling rest on a further run, with no atom moved and the spins started along c. All the others leave it out. In our tests on six compounds, our DFT code and VASP differed by 0.01 eV per atom on average in the coupling's effect on the formation energy.", "The hull is built from a list of measured and predicted phases of these elements, in the same method. Most of those were relaxed by a learned potential and then loosely by DFT, which in a few left the potential's cell as it was.", "In our tests the cohesive energies of 22 transition metals missed by 0.4 eV per atom on average, and a compound carries its elements' errors in proportion.", "The states at the Fermi level are averaged over about 0.1 eV.", "A label such as La1 counts that element's sites, in the structure's order.", "The formation energy is relative to double hcp La and fcc Ir.", "Our list of phases has no other structure of this formula, so none was compared."], "caution": "Some of these results are doubtful; see the notes after them.", "values": {"formation_energy_eV_per_atom": -0.535, "energy_above_hull_meV_per_atom": 0, "cohesive_energy_eV_per_atom": 5.26, "band_gap_eV": 0.0, "states_at_fermi_level_per_eV_per_atom": 0.98, "unenhanced_sommerfeld_coefficient_mJ_per_K2_per_mol_of_atoms": 2.31, "density_g_per_cm3": 7.94, "volume_Å3_per_atom": 31.82, "magnetic_order": "ferromagnetic", "kind_of_order_is_decided_in_this_method": true, "net_moment_μB_per_formula_unit": 0.64, "formation_energy_with_spin_orbit_eV_per_atom": -0.523, "band_gap_with_spin_orbit_eV": 0.0, "states_at_fermi_level_with_spin_orbit_per_eV_per_atom": 0.97, "dimensions_of_bonding": 3, "is_polar": false, "nearest_neighbours_Å": {"La–Ir": 2.81}, "neighbours": {"La1": "2 Ir at 2.81 and 3.09 Å (145° apart) and 12 La at 3.76 to 4.09 Å", "La2": "3 Ir (1 at 2.90, 1 at 3.00 and 1 at 3.66 Å, the nearest two 98° apart) and 9 La at 3.62 to 3.92 Å", "Ir": "8 La (6 at 2.81 to 3.09 and 2 at 3.66 Å)"}, "lowest_mixture_of_other_formulas": [{"formula": "La5Ir2", "space_group": "C2/c", "share_of_atoms": 0.875, "formation_energy_eV_per_atom": -0.608, "structure_is_from": "the Materials Project"}, {"formula": "La", "share_of_atoms": 0.125}], "energy_above_that_mixture_meV_per_atom": -3}, "structure": {"cell": {"a": 7.391, "b": 10.252, "c": 6.72}, "sites": [["La", "4c", 0.0483, 0.25, 0.1472], ["La", "8d", 0.1598, 0.0688, 0.6756], ["Ir", "4c", 0.3751, 0.25, 0.9345]], "relaxed_in": "r²SCAN", "before_relaxation": {"source": "a calculated one from the Materials Project", "space_group": "Pnma", "cell": {"a": 7.39, "b": 10.243, "c": 6.726}, "sites": [["La", "4c", 0.0488, 0.25, 0.1475], ["La", "8d", 0.1596, 0.0687, 0.6755], ["Ir", "4c", 0.3751, 0.25, 0.9346]]}}, "notes_on_the_results": {"notes": ["In a separate calculation of its elastic constants at 0 K, a strain lowered the structure's energy, so it came out mechanically unstable. These values are for it undistorted.", "DFT often gives a metal weak moments that the real one lacks, so this one's may not be real."]}, "run_times": {"relaxation_and_ground_state": ["Our DFT code, r²SCAN single point, 2 runs (16 atoms): 25 s (72 k-points, light settings) and 60 s (24 k-points, spin-polarised) on 4 vCPUs (AMD EPYC).", "Our DFT code, r²SCAN single point, 9 runs (16 atoms): from 17 s (200 k-points) to 94 s (72 k-points, spin-polarised, light settings) on 16 vCPUs (AMD EPYC), summing to 7.5 min.", "Our DFT code, r²SCAN relaxation, 2 runs (16 atoms, 90 k-points): 33 s (6 steps) and 2.0 min (spin-polarised, 7 steps) on 16 vCPUs.", "Our DFT code, r²SCAN single point (16 atoms, 72 k-points, spin-polarised, light settings): 98 s on 16 vCPUs (AMD EPYC).", "Our DFT code, r²SCAN single point with band energies (16 atoms, 180 k-points, bands at 114 k-points, spin-polarised): 2.9 min on 16 vCPUs (AMD EPYC).", "Our DFT code, r²SCAN single point with density of states (16 atoms, 54 k-points, 432-point k-mesh for the density of states, spin-polarised): 71 s on 16 vCPUs (AMD EPYC).", "Our DFT code, r²SCAN+SOC single point with density of states (16 atoms, 54 k-points, 432-point k-mesh for the density of states): 12 min on 16 vCPUs (AMD EPYC).", "Together these used 7.6 vCPU-hours."]}}